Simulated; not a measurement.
{"formula": "Bi2O3", "space_group": "Pccn", "property": "band gap", "method": {"name": "HSE06, without phonons or spin–orbit coupling, but for the values that name the coupling", "program": "dft", "known_error": "In our tests on 150 semiconductors to which it gave 1 to 4 eV, HSE06 missed the measured gap by 0.3 eV on average, and was up to about 1 eV too narrow in ionic ones."}, "notes": ["The change that spin–orbit coupling makes to the gap is from HSE06 made self-consistent with it.", "In our tests on 16 gaps under 4 eV, HSE06 with the coupling was 0.2 eV narrower than measured on average, and it can be 1 eV narrower in an ionic crystal."], "structure": {"cell": {"a": 5.118, "b": 12.688, "c": 5.601}, "sites": [["Bi", "8e", 0.0418, 0.1261, 0.1823], ["O", "4c", 0.25, 0.25, 0.4902], ["O", "8e", 0.1255, 0.0575, 0.8342]], "relaxed_in": "r²SCAN", "starting_structure": "a measured one from the Crystallography Open Database"}, "values": {"band_gap_eV": 3.27, "gap_type": "direct", "valence_top_at": "Γ", "conduction_bottom_at": "Γ", "least_direct_gap_eV": 3.27, "band_gap_with_spin_orbit_eV": 3.18, "least_direct_gap_with_spin_orbit_eV": 3.18}, "measured": ["Measured on Bi2O3 (phase not stated): band gap 2.8 eV (n-type electrode).", "Measured on Bi2O3 (β, tetragonal, P-421c): band gap 2.58 eV.", "Measured on Bi2O3 (α, monoclinic, P21/c): band gap 2.85 eV.", "Measured on Bi2O3 (α): band gap 2.85 eV (indirect)."], "ground_state": {"method": "r²SCAN", "program": "dft", "energy_above_hull_meV_per_atom": 0, "band_gap_eV": 2.7, "band_gap_with_spin_orbit_eV": 2.61, "magnetic_order": "none"}, "run_times": {"this_property": ["HSE06 single point, 2 runs (20 atoms): 30 s (12 k-points) and 87 s (24 k-points) on 16 vCPUs (AMD EPYC).", "HSE06+SOC single point (20 atoms, 12 k-points): 5.4 min on 16 vCPUs (Intel Xeon).", "Together these used 2.0 vCPU-hours."]}}